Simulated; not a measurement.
{"formula": "Ag3Bi3SnSe8", "space_group": "R-3m", "property": "Seebeck coefficient against doping and temperature", "of": {"carriers": "holes"}, "method": {"name": "Boltzmann equation at a constant relaxation time, on r²SCAN's bands with spin–orbit coupling and without rVV10", "program": "The DFT code and BoltzTraP2 26.3.1", "known_error": "In our tests on six undoped semimetals at 300 K, it had the wrong sign in four, and missed the measured coefficients by 9 to 177 μV/K. In later tests with the DFT code on ScAs and WSi₂, whose bands overlap by over 1 eV, it had the right signs, and missed their small coefficients by up to 7 μV/K. In our tests on 18 doped crystals with gaps under 1 eV in r²SCAN, it missed 76 measured coefficients by 24 μV/K in the median, and nine in ten by under 100."}, "notes": ["BoltzTraP2 interpolated the bands from 433 k-points that symmetry leaves distinct, and misses further points near the edges by about 3 meV.", "Each mass is that of one parabolic band with as many holes and the same conductivity or Seebeck coefficient. Those are of the holes alone, and count the undoped crystal's own among them.", "The values without an axis are for grains of all orientations side by side.", "While one sign of carrier conducts, the coefficient depends on how the relaxation time changes with energy, and not on its length. The second set of values has scattering in proportion to the density of states, which in doped crystals missed measurements by more, nearly always falling short, and sometimes had the wrong sign.", "Doping only moves the Fermi level in the static crystal's bands, which is crude at 10²¹ per cm³. Phonon drag and polarons are left out, and whether the crystal can be so doped or so heated isn't calculated.", "The remaining notes are on the crystal's structure and ground state.", "r²SCAN+rVV10 puts Cu's and Ag's filled d levels too high, so such a compound's gap is typically 0.6 to 1.1 eV too narrow, and can close."], "caution": "Some of these results are doubtful; see the notes after them.", "values": {"net_doping_per_cm3": [1e+18, 1e+19, 1e+20, 1e+21], "seebeck_coefficient_microvolt_per_K": {"300 K": [165, 265, 134, 71], "600 K": [104, 148, 214, 110], "900 K": [98, 113, 200, 136]}, "seebeck_coefficient_with_scattering_by_density_of_states_microvolt_per_K": {"300 K": [-17, 157, 71, 47], "600 K": [-50, -26, 93, 68], "900 K": [-28, -23, 38, 86]}, "seebeck_coefficient_by_axis_microvolt_per_K": {"a": {"300 K": [150, 259, 131, 73], "600 K": [88, 132, 209, 111], "900 K": [82, 97, 190, 137]}, "c": {"300 K": [220, 283, 142, 66], "600 K": [159, 197, 230, 106], "900 K": [146, 160, 225, 134]}}, "conductivity_over_relaxation_time_1e18_per_ohm_m_s": {"300 K": [0.49, 1.1, 8.8, 53], "600 K": [2.6, 2.8, 7.7, 57], "900 K": [6.5, 6.6, 9.4, 57]}, "conductivity_over_relaxation_time_by_axis_1e18_per_ohm_m_s": {"a": {"300 K": [0.57, 1.2, 9.8, 55], "600 K": [3.0, 3.2, 8.5, 61], "900 K": [7.3, 7.5, 10, 61]}, "c": {"300 K": [0.32, 0.76, 6.7, 49], "600 K": [1.8, 2.1, 6.2, 50], "900 K": [4.7, 4.9, 7.6, 48]}}, "undoped_seebeck_coefficient_microvolt_per_K": {"300 K": 124, "600 K": 99, "900 K": 96}, "undoped_seebeck_coefficient_with_scattering_by_density_of_states_microvolt_per_K": {"300 K": -49, "600 K": -53, "900 K": -29}, "undoped_seebeck_coefficient_by_axis_microvolt_per_K": {"a": {"300 K": 108, "600 K": 82, "900 K": 80}, "c": {"300 K": 183, "600 K": 154, "900 K": 145}}, "undoped_conductivity_over_relaxation_time_1e18_per_ohm_m_s": {"300 K": 0.46, "600 K": 2.6, "900 K": 6.5}, "undoped_conductivity_over_relaxation_time_by_axis_1e18_per_ohm_m_s": {"a": {"300 K": 0.55, "600 K": 3.0, "900 K": 7.3}, "c": {"300 K": 0.3, "600 K": 1.8, "900 K": 4.7}}, "undoped_carriers_of_each_sign_per_cm3": {"300 K": 3e+18, "600 K": 2e+19, "900 K": 5.7e+19}, "fermi_level_below_the_valence_band_top_eV": {"300 K": [-0.05, -0.02, 0.06, 0.22], "600 K": [-0.08, -0.06, 0.02, 0.21], "900 K": [-0.1, -0.09, -0.03, 0.19]}, "conductivity_mass_in_electron_masses": {"300 K": [0.3, 0.3, 0.32, 0.53], "600 K": [0.37, 0.37, 0.39, 0.49], "900 K": [0.43, 0.43, 0.44, 0.5]}, "seebeck_mass_in_electron_masses": {"300 K": [1.0, 1.1, 1.1, 2.4], "600 K": [1.3, 1.3, 1.4, 2.0], "900 K": [1.6, 1.6, 1.6, 1.8]}, "highest_power_factor_over_relaxation_time_1e10_W_per_m_K2_s": {"300 K": 27, "600 K": 68, "900 K": 100}, "doping_at_that_power_factor_per_cm3": {"300 K": 1e+21, "600 K": 1e+21, "900 K": 1e+21}, "seebeck_coefficient_at_that_power_factor_microvolt_per_K": {"300 K": 71, "600 K": 110, "900 K": 139}, "with_a_coefficient_of_at_least_100_microvolt_per_K": {"highest_power_factor_over_relaxation_time_1e10_W_per_m_K2_s": {"300 K": 16}, "doping_at_that_power_factor_per_cm3": {"300 K": 1e+20}, "seebeck_coefficient_at_that_power_factor_microvolt_per_K": {"300 K": 129}}, "gap_of_these_bands_eV": 0.09}, "structure": {"cell": {"a": 8.208, "c": 19.684}, "sites": [["Ag", "9d", 0.5, 0, 0.5], ["Bi", "9e", 0.5, 0, 0], ["Sn", "3a", 0, 0, 0], ["Se", "6c", 0, 0, 0.2458], ["Se", "18h", 0.1549, 0.8451, 0.0832]], "relaxed_in": "r²SCAN+rVV10", "starting_structure": "a calculated one from the Alexandria database"}, "ground_state": {"method": "r²SCAN+rVV10", "program": "dft", "energy_above_hull_meV_per_atom": 5, "magnetic_order": "none"}, "notes_on_the_results": {"notes": ["The undoped crystal's own electrons and holes change the coefficient by 10 μV/K or more up to 10¹⁹ per cm³ at 300 K, up to 10²⁰ at 600 K and up to 10²⁰ at 900 K, and the second set's often at heavier doping and lower temperature too. Those values hang on the gap, and on giving electrons and holes the same relaxation time. r²SCAN usually makes a gap too narrow. HSE06 gives these bands a gap of 0.45 eV.", "The bands have a gap of 0.09 eV, against a gap of 0.08 eV without spin–orbit coupling. A narrow gap or an overlap can change much with the method, and these results with it.", "Within 0.3 eV of their top, the valence bands have maxima at the zone-boundary point k = (0, 0.5, 1) (3 valleys) and at a point near k = (0, 0.33, 1.12) (6 valleys, 0.13 eV lower). Here k is in the reciprocal axes of the conventional cell. Valleys with a barrier of under 15 meV between them count as one.", "If the real crystal has a gap, even HSE06 may leave it too narrow or closed, since the structure was relaxed without one, which can move the bonds that set it.", "The undoped values hang on the gap, and the coefficient above all on the assumption that electrons and holes have the same relaxation time. At 300, 600 and 900 K the two sets disagree even in its sign, so the bands alone don't settle it.", "The highest power factor is sought among the dopings of 10¹⁷ to 10²¹ per cm³ that give the coefficient the carriers' own sign, and leave the Fermi level within 0.5 eV of the gap. At 300 and 600 K it is still rising at one of those limits. At 300 K its coefficient is under 100 μV/K in size, so the carriers' own conduction of heat would leave a poor thermoelectric."]}, "run_times": {"this_property": ["r²SCAN single point, 2 runs (15 atoms): 24 s (3×3×3 k-mesh) and 37 s (5×5×5 k-mesh) on 4 vCPUs (Intel Xeon).", "r²SCAN single point with band energies (15 atoms, 4×4×4 k-mesh, bands at 61 k-points): 20 s on 16 vCPUs (Intel Xeon).", "r²SCAN single point with band energies, 2 runs (15 atoms, 4×4×4 k-mesh): 28 s (bands at 19 k-points) and 28 s (bands at 15 k-points) on 4 vCPUs (Intel Xeon).", "r²SCAN+SOC single point with band energies, 5 runs (15 atoms, 4×4×4 k-mesh): from 31 s (bands at 19 k-points) to 3.1 min (bands at 142 k-points) on 16 vCPUs (Intel Xeon), summing to 8.8 min.", "BoltzTraP2, band interpolation and Boltzmann transport (15 atoms, 10 bands, 433 irreducible k-points): 9 s on 4 vCPUs (Intel Xeon).", "BoltzTraP2, band interpolation and search for valleys (15 atoms, 10 bands, 433 irreducible k-points): 7 s on 4 vCPUs (Intel Xeon).", "Together these used 2.6 vCPU-hours."]}}